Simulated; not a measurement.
{"formula": "Pd3PtAg", "space_group": "C2/m", "property": "Bader charges", "method": {"name": "r²SCAN, with Bader's analysis of the density", "program": "our DFT code", "known_error": "In our tests on over 100 crystals, our DFT code's and VASP's mean charges of an element differed by 0.01 e in the median, and by about 0.3 e at most, in perchlorates, where our DFT code's match a calculation with all the electrons."}, "notes": ["A Bader charge is not an oxidation state: in a salt it's usually smaller, and in an alloy it also counts how the atoms share the space.", "Our own script averages the atoms' charges, and gives any maximum of the density on a bond between two like atoms of a non-metal or metalloid to those atoms.", "Electrons between the atoms, as in an electride, count as an atom's unless the density has a maximum there.", "The values leave out spin–orbit coupling.", "The remaining notes are on the crystal's structure and ground state.", "The magnetic orders were compared without spin–orbit coupling, which is strong on Pt, and can change which is lowest."], "caution": "The crystal's structure or ground state is in some doubt; see the notes after the results.", "values": {"mean_charges_e": {"Pd": 0.0, "Pt": -0.16, "Ag": 0.15}, "mean_basin_volumes_Å3": {"Pd": 15.2, "Pt": 16.7, "Ag": 15.0}}, "structure": {"cell": {"a": 17.07, "b": 2.766, "c": 6.744, "beta": 103.58}, "sites": [["Pd", "4i", 0.0152, 0, 0.2231], ["Pd", "4i", 0.1831, 0, 0.3884], ["Pd", "4i", 0.2166, 0, 0.8149], ["Pt", "4i", 0.4154, 0, 0.4195], ["Ag", "4i", 0.3836, 0, 0.9794]], "relaxed_in": "r²SCAN", "starting_structure": "a calculated one from the Alexandria database"}, "ground_state": {"method": "r²SCAN", "program": "our DFT code", "energy_above_hull_meV_per_atom": 52, "magnetic_order": "ferromagnetic"}, "notes_on_the_results": {"notes": ["The remaining notes are on the crystal's structure and ground state.", "DFT often gives a metal weak moments that the real one lacks, so this one's may not be real.", "Spin–orbit coupling takes the ground state's largest spin moment from 0.39 to 0.27 μB."]}, "run_times": {"this_property": ["Our DFT code, r²SCAN single point with Bader charges (10 atoms, 720 k-points, spin-polarised): 1.7 min on 16 vCPUs (Intel Xeon)."]}}